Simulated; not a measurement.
{"formula": "Cu2CdGeTeS3", "space_group": "Cm", "property": "point defect", "of": {"defect": "In on Cd's site"}, "method": {"name": "DD-RSH-CAM supercell at one k-point, with the atoms held where r²SCAN left them after a search in PBEsol, and corrected for its size", "program": "VASP 6.6.1, with our DFT code for the band gap and the permittivities, and pydefect 0.10.1 for the correction", "known_error": "Seventeen donors' levels were 0.19 eV from measured ones on average, but the six deeper than 0.1 eV were 0.4 off and the worst 1.7."}, "notes": ["Those differ slightly, which adds to the error of any difference between the runs, and can by itself fail a check.", "Only the nearest neighbours are listed, so longer bonds may be left out.", "A shallow level's depth isn't the hybrid's own, since the model takes its mass and permittivity from the study in r²SCAN.", "The remaining notes are on the crystal's structure and ground state.", "r²SCAN puts Cu's and Ag's filled d levels too high, so such a compound's gap is typically 0.6 to 1.1 eV too narrow, and can close."], "caution": "Some of these results are doubtful; see the notes after them.", "values": {"host_band_gap_eV": 1.52, "stable_charges": [1, 0], "transition_levels": [{"charges": "+1/0", "above_valence_band_eV": 1.5, "below_conduction_band_eV": 0.01, "kind": "shallow donor"}]}, "structure": {"cell": {"a": 8.033, "b": 7.992, "c": 6.672, "beta": 125.58}, "sites": [["Cu", "4b", 0, 0.2234, 0], ["Cd", "2a", 0.4881, 0, 0.4547], ["Ge", "2a", 0.9656, 0, 0.4669], ["Te", "2a", 0.3575, 0, 0.7596], ["S", "2a", 0.8784, 0, 0.7346], ["S", "4b", 0.3474, 0.2754, 0.2073]], "relaxed_in": "r²SCAN", "starting_structure": "a calculated one from the Open Quantum Materials Database"}, "ground_state": {"method": "r²SCAN", "program": "our DFT code", "energy_above_hull_meV_per_atom": 41, "magnetic_order": "none"}, "notes_on_the_results": {"notes": ["Charges from +1 to −1 were calculated, in a supercell of 48 atoms whose images lie 10.4 Å apart. There, at one mean-value k-point, away from Γ, VASP relaxed eleven defect structures with PBEsol, and then, with r²SCAN, the best at each charge that the defect held. A relaxation stops, often at its first step in the second functional, once it is predicted to gain under 4 meV more in the first or 8 meV in the second, and that gain is counted. One that runs out of steps may have up to 50 meV left. The size correction (after Kumagai and Oba) uses a static permittivity of 11.2 to 11.7 by axis, from our DFT code's perturbation theory with r²SCAN. That functional gives this crystal a direct gap of only 0.50 eV, so the permittivity is a rough one, from a coarse k-mesh that avoids the points of high symmetry.", "VASP then ran DD-RSH-CAM on three of the defect's structures and on the perfect cell, with the atoms held. Those are the states that were stable in r²SCAN or might become so, and the hybrid hasn't tested any other charge. The valence-band top is the perfect cell's highest level, moved by r²SCAN's step from its k-point to the true top, and the gap of 1.5 eV is DD-RSH-CAM's by our DFT code. These values leave out spin–orbit coupling, which hardly changes the ground state's gap. DD-RSH-CAM's share of exact exchange falls from 100% at short range to 10% at long range, which is the inverse of the crystal's electronic permittivity, and is half way between at 0.4 Å. In our tests DD-RSH-CAM gives Cu₂O its measured gap, but makes those of CuCl, CuBr and CuI 0.5 to 0.8 eV too wide.", "As the Fermi level rises through the gap, the defect's charge goes from +1 to 0. (+1/0) is shallow: no deeper state of its electron was found, and a hydrogen-like model with a calculated band mass of 0.14 free-electron masses binds it by roughly 0.015 eV. No negative state was found to be stable in the gap (though the crossing (+1/−1) lies only 0.09 eV inside the conduction band).", "Counting from the valence-band top, the study from r²SCAN's energies, in HSE06's gap of 1.2 eV, has (+1/0) shallow, about 0.015 eV from the conduction-band bottom by a hydrogen-like model.", "At a charge of +1, it has 3 S at 2.51 to 2.54 Å and 1 Te at 2.79 Å, where Cd had 3 S at 2.55 to 2.58 Å and 1 Te at 2.78 Å."]}, "run_times": {"this_property": ["Our DFT code, r²SCAN DFPT permittivity and Born charges with their ground state (8 atoms, 245 k-points, further k-points of its own for the field's response): 1.9 min on 16 vCPUs (AMD EPYC).", "Our DFT code, RPA@r²SCAN dielectric matrix at one q-point with its ground state (8 atoms, 4 k-points, 727 empty bands, 150 eV screening cutoff): 11 s on 16 vCPUs (AMD EPYC).", "Our DFT code, DD-RSH-CAM single point (8 atoms, 80 k-points): 47 s on 16 vCPUs (AMD EPYC).", "Our DFT code, DD-RSH-CAM's screened stand-in single point with band energies (8 atoms, 80 k-points, bands at 1 k-point): 50 s on 16 vCPUs (AMD EPYC).", "Our DFT code, r²SCAN single point (8 atoms, 60 k-points): 6 s on 4 vCPUs (AMD EPYC).", "Our DFT code, HSE06 single point with band energies (8 atoms, 80 k-points, bands at 1 k-point): 44 s on 16 vCPUs (AMD EPYC).", "Our DFT code, r²SCAN single point with band energies (8 atoms, 5×5×5 k-mesh, bands at 4 k-points): 11 s on 4 vCPUs (AMD EPYC).", "Our DFT code, r²SCAN DFPT permittivity and Born charges with their ground state (8 atoms, 48 k-points): 69 s on 16 vCPUs (AMD EPYC).", "Our DFT code, r²SCAN DFPT Γ-point phonons with their ground state (8 atoms, 48 k-points): 9.9 min on 16 vCPUs (AMD EPYC).", "pydefect, finite-size charge corrections, 12 runs: 1 to 3 s each on 4 vCPUs, summing to 17 s.", "Its runs, timed or not, include those on the perfect crystal, and the semilocal search for the defect's structures."]}}